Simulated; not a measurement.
{"formula": "NiPd6Ag2", "space_group": "Fmmm", "property": "Bader charges", "method": {"name": "r²SCAN, with Bader's analysis of the density", "program": "our DFT code", "known_error": "In our tests on over 100 crystals, our DFT code's and VASP's mean charges of an element differed by 0.01 e in the median, and by about 0.3 e at most, in perchlorates, where our DFT code's match a calculation with all the electrons."}, "notes": ["A Bader charge is not an oxidation state: in a salt it's usually smaller, and in an alloy it also counts how the atoms share the space.", "Our own script averages the atoms' charges, and gives any maximum of the density on a bond between two like atoms of a non-metal or metalloid to those atoms.", "Electrons between the atoms, as in an electride, count as an atom's unless the density has a maximum there.", "The remaining notes are on the crystal's structure and ground state.", "r²SCAN can give a metal moments that are too large, or that the real one lacks, and can choose the wrong order."], "caution": "The crystal's structure or ground state is in some doubt; see the notes after the results.", "structure": {"cell": {"a": 3.923, "b": 11.765, "c": 11.737}, "sites": [["Ni", "4a", 0, 0, 0], ["Pd", "8i", 0, 0, 0.3367], ["Pd", "16m", 0, 0.1634, 0.167], ["Ag", "8h", 0, 0.3348, 0]], "relaxed_in": "r²SCAN", "starting_structure": "a calculated one from the Alexandria database"}, "values": {"mean_charges_e": {"Ni": 0.43, "Pd": -0.1, "Ag": 0.1}, "mean_basin_volumes_Å3": {"Ni": 11.7, "Pd": 15.6, "Ag": 15.0}}, "ground_state": {"method": "r²SCAN", "program": "our DFT code", "energy_above_hull_meV_per_atom": 50, "magnetic_order": "ferromagnetic", "kind_of_order_is_decided_in_this_method": false}, "notes_on_the_results": {"notes": ["The remaining notes are on the crystal's structure and ground state.", "The magnetic order is undecided, since an order that lay near or below parallel spins in rougher runs has no final run on this structure.", "A distortion to a lower symmetry strains the crystal by up to 0.3% and shifts atoms by up to 0.02 Å, which is averaged out in the structure that is given."]}, "run_times": {"this_property": ["Our DFT code, r²SCAN single point with Bader charges (18 atoms, 384 k-points, spin-polarised): 10 min on 16 vCPUs (AMD EPYC)."]}}